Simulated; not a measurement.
{"formula": "YNi5P2", "space_group": "Immm", "property": "plasma frequency and Fermi velocity", "method": {"name": "r²SCAN", "program": "The DFT code and BoltzTraP2 26.3.1", "known_error": "In our tests on 28 metals, its plasma frequencies missed the measured ones by 13% in the median and were mostly too high, most of all in the magnets Fe and FeSn, at 1.7 and 2.6 times the measured."}, "notes": ["BoltzTraP2 interpolated the bands from 2207 irreducible k-points. The sums over the Fermi surface are at 300 K, without spin–orbit coupling. The plasma frequency is Drude's, unscreened. All electrons are taken to have one mean free path λ, which isn't calculated. Correlations that make electrons heavier are left out.", "These are the figures of the magnetic order that is given, and can change much with that order."], "caution": "The crystal's structure or ground state is in some doubt; see the notes after the results.", "structure": {"cell": {"a": 3.649, "b": 6.403, "c": 8.728}, "sites": [["Y", "2a", 0, 0, 0], ["Ni", "2d", 0.5, 0, 0.5], ["Ni", "8l", 0, 0.1891, 0.3467], ["P", "4j", 0.5, 0, 0.2536]], "relaxed_in": "r²SCAN", "starting_structure": "a calculated one from the Alexandria database"}, "values": {"plasma_frequency_eV": 3.16, "rms_fermi_velocity_1e5_m_per_s": 2.59, "resistivity_times_mean_free_path_1e-16_ohm_m2": 14.8, "lowest_plasma_frequency_eV": 2.88, "highest_plasma_frequency_eV": 3.45, "resistivity_times_mean_free_path_along_best_axis_1e-16_ohm_m2": 12.9, "resistivity_times_mean_free_path_along_worst_axis_1e-16_ohm_m2": 17.1, "spin_polarisation_of_current_percent": 36}, "ground_state": {"method": "r²SCAN", "program": "dft", "energy_above_hull_meV_per_atom": 9, "magnetic_order": "ferromagnetic", "kind_of_order_is_decided_in_this_method": false}, "notes_on_the_results": {"notes": ["The plasma frequency is 3.45 eV along c, 3.13 along b and 2.88 along a, with a root mean square of 3.16.", "The resistivity times λ is 12.9 × 10⁻¹⁶ Ω m² along c, 15.1 along b and 17.1 along a, with a harmonic mean of 14.8.", "The mean plasma frequency is 2.61 eV for the majority spin and 1.78 eV for the minority spin, which add in squares. In these sums the two spins have 0.27 and 0.46 states per eV and atom, with root-mean-square velocities of 3.52 and 1.84 × 10⁵ m/s. With one relaxation time, the current's spin polarisation is 36%, in favour of the majority spin.", "The remaining notes are on the crystal's structure and ground state.", "The magnetic order is undecided, since the lowest states are too close to rank with confidence. DFT often gives a metal weak moments that the real one lacks, so this one's may not be real."]}, "run_times": {"this_property": ["r²SCAN single point with band energies, 11 runs (8 atoms, 864 k-points, spin-polarised): from 18 s (bands at 320 k-points) to 28 s (bands at 551 k-points) on 16 vCPUs, summing to 4.2 min.", "BoltzTraP2, band interpolation and Boltzmann transport, 4 runs (8 atoms, 12 bands): from 5 s (144 irreducible k-points) to 28 s (2,207 irreducible k-points) on 4 vCPUs (Intel Xeon), summing to 47 s.", "Together these used 71 vCPU-minutes."]}}